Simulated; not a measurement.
{"formula": "Sr2Mn2CmO7", "space_group": "I4/mmm", "property": "band gap", "method": {"name": "HSE06, without phonons or spin–orbit coupling", "program": "dft"}, "notes": ["HSE06 exaggerates a metal's splitting of the spins, and can make a half-metal of one that really has no such gap, or no moments.", "The calculation keeps the crystal's symmetry, so it could miss a gap that needs orbitals or charges to order, or atoms to pair.", "The remaining notes are on the crystal's structure and ground state.", "Nearly all the compounds of Cm from which the hull is built are copies of like elements' compounds, so a missing competing phase is likelier than usual.", "r²SCAN+U can choose the wrong magnetic order, or give one to a crystal that really has none."], "caution": "Some of these results are doubtful; see the notes after them.", "values": {"band_gap_eV": 0.0, "gap_of_one_spin_eV": 3.77, "sizes_of_the_largest_moments_within_atomic_spheres_μB": {"Cm": 6.68, "Mn": 3.05}}, "structure": {"cell": {"a": 3.854, "c": 19.917}, "sites": [["Sr", "4e", 0, 0, 0.183], ["Mn", "4e", 0, 0, 0.4031], ["Cm", "2a", 0, 0, 0], ["O", "2b", 0, 0, 0.5], ["O", "4e", 0, 0, 0.3072], ["O", "8g", 0, 0.5, 0.0902]], "relaxed_in": "r²SCAN+U (U = 1.7 eV on Mn)", "starting_structure": "a calculated one, made by putting other elements into a structure from the Materials Project or the Crystallography Open Database, with its cell estimated from like compounds, by learned potentials and a fit to DFT's volumes"}, "ground_state": {"method": "r²SCAN+U", "program": "dft", "energy_above_hull_meV_per_atom": 10, "band_gap_eV": 0.0, "band_gap_with_spin_orbit_eV": 0.0, "magnetic_order": "ferrimagnetic", "kind_of_order_is_decided_in_this_method": false}, "notes_on_the_results": {"notes": ["It is a half-metal in HSE06: the spin of the negative moments has a gap of 3.77 eV, with the Fermi level about 2.1 eV above the gap's lower edge.", "In r²SCAN+U it is a half-metal too.", "The remaining notes are on the crystal's structure and ground state.", "The magnetic order is undecided, since the lowest states are too close to rank with confidence.", "The Mn ions lie on a symmetry axis and, by a rough count from the net moment, may have their d level partly filled, and no run started from a Jahn–Teller distortion that alternates from ion to ion. So r²SCAN+U could have missed a gap that needs such a distortion, or an order of the orbitals or charges.", "The crystal comes out as a metal with its U, which suits insulators: a U favours moments, and an order of charges or orbitals that would open a gap can be missed."], "on_the_method": {"known_error": "In our tests HSE06 and r²SCAN disagreed on which magnets are half-metals, as on Co₂MnSi and Co₂FeSi, and we have no test of one spin's gap against measurement."}}, "run_times": {"this_property": ["HSE06 single point with band energies, 4 runs (12 atoms, 147 k-points, bands at 6 k-points, spin-polarised): 2.8 to 8.0 min each on 16 vCPUs, summing to 22 min.", "PBEsol+U single point, 3 runs (12 atoms, 25 k-points, spin-polarised): 7 to 10 s each on 4 vCPUs (Intel Xeon), summing to 25 s.", "PBEsol+U search for the lowest filling of the orbitals (12 atoms, 25 k-points, spin-polarised, light settings): 17 s on 4 vCPUs (Intel Xeon).", "Together these used 5.8 vCPU-hours."]}}